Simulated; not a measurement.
{"formula": "NaNpTe2O8", "space_group": "P-1", "property": "Bader charges", "method": {"name": "r²SCAN, with Bader's analysis of the density", "program": "our DFT code", "known_error": "In our tests on over 100 crystals, our DFT code's and VASP's mean charges of an element differed by 0.01 e in the median, and by about 0.3 e at most, in perchlorates, where our DFT code's match a calculation with all the electrons."}, "notes": ["Sites are numbered by element in the order of the structure's list, and are given only where an element's atoms differ by 0.05 e or more.", "A Bader charge is not an oxidation state: in a salt it's usually smaller, and in an alloy it also counts how the atoms share the space.", "Our own script averages the atoms' charges, and gives any maximum of the density on a bond between two like atoms of a non-metal or metalloid to those atoms.", "The values leave out spin–orbit coupling.", "The remaining notes are on the crystal's structure and ground state.", "Where empty 5f levels set the gap, that in r²SCAN can be far narrower than a hybrid functional's, and we haven't tested it against measurement."], "values": {"mean_charges_e": {"Na": 0.91, "Np": 2.99, "Te": 2.43, "O": -1.09}, "charges_of_unlike_sites_e": {"O1": -0.89, "O2": -1.19, "O3": -1.08, "O4": -1.23}, "mean_basin_volumes_Å3": {"Na": 9.1, "Np": 13.7, "Te": 18.1, "O": 16.1}}, "structure": {"cell": {"a": 5.237, "b": 5.119, "c": 7.1, "alpha": 82.67, "beta": 86.62, "gamma": 86.58}, "sites": [["Na", "1a", 0, 0, 0], ["Np", "1b", 0, 0, 0.5], ["Te", "2i", 0.4715, 0.4621, 0.2263], ["O", "2i", 0.0784, 0.2174, 0.6669], ["O", "2i", 0.2346, 0.1984, 0.2472], ["O", "2i", 0.3072, 0.7577, 0.5806], ["O", "2i", 0.3053, 0.6563, 0.9692]], "relaxed_in": "r²SCAN", "starting_structure": "a calculated one from the Alexandria database"}, "ground_state": {"method": "r²SCAN", "program": "our DFT code", "energy_above_hull_meV_per_atom": 82, "magnetic_order": "none"}, "run_times": {"this_property": ["Our DFT code, r²SCAN single point with Bader charges (12 atoms, 224 k-points): 22 s on 16 vCPUs (Intel Xeon)."]}}